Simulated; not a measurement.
{"formula": "Pb4MgSe5", "space_group": "R-3m", "property": "refractive index and optical absorption", "method": {"name": "r²SCAN+rVV10 by independent particles, moved to HSE06's gap, without excitons, local fields, phonons or spin–orbit coupling", "program": "dft", "known_error": "In our test on PbTe, whose gap spin–orbit coupling nearly closes, this method falsely made it a solar cell of 28% efficiency."}, "notes": ["If p, d or f levels of Pb form a band edge, spin–orbit coupling mixes them, which can shrink the spread between polarisations.", "The onsets share the error of HSE06's gap. In our tests on 56 compounds of Tl, Pb or Bi, HSE06 without spin–orbit coupling missed the measured gap by 0.5 eV on average, and was usually too wide.", "The remaining notes are on the crystal's structure and ground state.", "The ground state's two gaps alone don't show whether spin–orbit coupling has inverted the bands.", "Without spin–orbit coupling, the gap in r²SCAN+rVV10 of a compound of Pb, Bi or Po can be far wider than the real one, as it is in PbTe and Bi₂Te₃.", "With spin–orbit coupling a gap in r²SCAN+rVV10 is usually too narrow, unless the bands are inverted, so it needn't be nearer the real one than the gap without."], "caution": "Some of these results are doubtful; see the notes after them.", "structure": {"cell": {"a": 4.237, "c": 52.553}, "sites": [["Pb", "6c", 0, 0, 0.2013], ["Pb", "6c", 0, 0, 0.3962], ["Mg", "3a", 0, 0, 0], ["Se", "3b", 0, 0, 0.5], ["Se", "6c", 0, 0, 0.0974], ["Se", "6c", 0, 0, 0.3062]], "relaxed_in": "r²SCAN+rVV10", "starting_structure": "a calculated one from the Alexandria database"}, "values": {"refractive_index_at_long_wavelengths": 3.71, "electronic_permittivity": 13.8, "refractive_index_at_589_nm": 4.9, "refractive_index_at_589_nm_by_polarisation": {"across c": 4.78, "along c": 5.13}, "birefringence_at_long_wavelengths": 0.161, "birefringence_at_589_nm": 0.344, "abbe_number": null, "onset_of_direct_absorption_at_1_per_μm_eV": 1.54, "onset_above_band_gap_eV": 0.89, "onset_of_direct_absorption_at_10_per_μm_eV": 2.18, "direct_absorption_at_589_nm_per_μm": 7.1, "efficiency_of_an_ideal_solar_cell_0.5_μm_thick_by_direct_absorption_percent": 12.1}, "ground_state": {"method": "r²SCAN+rVV10", "program": "dft", "energy_above_hull_meV_per_atom": 32, "magnetic_order": "none"}, "notes_on_the_results": {"notes": ["Spin–orbit coupling takes much of HSE06's gap, so this spectrum, which lacks it, may be far from the real one.", "Every transition is moved up by 0.13 eV, which makes the least direct gap 0.83 eV, as in HSE06. The band gap in HSE06 is 0.65 eV, and without phonons nothing is absorbed between the two.", "The transition across r²SCAN+rVV10's least direct gap, at Γ, is allowed: its Kane energy 2|p|²/m is 1.13 eV, as a mean over polarisations (0.00 across c and 3.4 along c).", "Direct absorption that is under 1 per μm, but can still matter in a thick piece, begins at the least direct gap of 0.83 eV.", "Some polarisation reaches 1 per μm at 1.29 eV, and at 1.56 eV all of them do, a spread of 0.27 eV. By axis, it is first reached at 1.56 eV across c and 1.29 eV along c.", "Up to 8 eV, the mean ε₂, smoothed by 0.1 eV, has a peak of 38 at 3.1 eV.", "Light of 589 nm lies above the direct gap, so the index there is the real part of a complex one, which we haven't tested and which can change fast with the wavelength. The mean index rises by 0.8919 from 656 to 486 nm, for an Abbe number of 4.4, which doesn't count, since the crystal absorbs at or near those wavelengths.", "Sunlight (AM1.5G) offers 61.1 mA/cm² above the band gap of 0.65 eV, of which a film 500 nm thick on a mirror, with no reflection at its front, absorbs 36.0 by direct transitions. With only the radiative loss of a perfect absorber with that gap, a film's efficiency would be 12.1%.", "Spin–orbit coupling, which is left out, narrows the least direct gap by 0.52 eV, and may move the onsets by as much. The absorption at 589 nm could then be much stronger. A solar cell's efficiency could be far from this one.", "Spin–orbit coupling may invert these bands, which would make this spectrum's edge false."]}, "run_times": {"this_property": ["HSE06 single point with band energies (10 atoms, 64 k-points, bands at 4 k-points): 54 s on 16 vCPUs (Intel Xeon).", "r²SCAN+rVV10 single point with independent-particle optics (10 atoms, 169 k-points, 123 bands, k·p interpolation between the k-points): 59 s on 4 vCPUs (Intel Xeon).", "r²SCAN+rVV10 single point with independent-particle optics (10 atoms, 169 k-points, 1 k-point for the optics, 16 empty bands): 39 s on 4 vCPUs (Intel Xeon).", "Together these used 21 vCPU-minutes."]}}